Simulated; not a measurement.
{"formula": "Au2ZnSn", "space_group": "Pmmn", "property": "optical response and colour of a metal", "method": {"name": "r²SCAN", "program": "dft", "known_error": "In our tests on 21 metals, its reflectance near 633 nm missed the measured one by 4 percentage points in the median, but by 19 to 28 in copper, TiN and AuAl₂, and in an earlier test by 38 in VN."}, "notes": ["The spectrum is that of independent particles, without local fields or spin–orbit coupling. The free electrons' damping isn't calculated, but taken as 0.1 eV. The transitions between bands are smeared by 0.1 eV, and their lifetimes, which would smooth peaks and dips, are left out.", "A reflectance is a flat surface's at normal incidence, and the colour is that of its mirror reflection in daylight. They and ε are means over polarisations. The film is free-standing and has that mean ε, and the sunlight is AM1.5G. The sphere is far smaller than the wavelength, and a value for a range is a mean over photon energy. The dip is the lowest clear local minimum from 390 to 750 nm, and its place is only rough.", "r²SCAN puts the filled d bands of Au too high, so any transitions from them begin too low, in a true metal by some tenths of an eV.", "The lowest plasmon is taken as the first energy at which ε₁ rises through zero with an ε₂ under 2, or under 5 if that zero is sharp. The strongest peak of energy loss can lie far higher. Over 8 eV ε₁ often grazes zero, so the plasmon can be many eV wide, and another zero could have counted. Its energy hasn't been tested against measurement."], "values": {"unscreened_plasma_energy_of_free_electrons_eV": 6.9, "least_unscreened_plasma_energy_over_polarisations_eV": 6.19, "polarisation_of_plasmon_and_onset": "along a", "lowest_plasmon_eV": 11.71, "interband_onset_eV": null, "reflectance_percent": {"450 nm": 71, "550 nm": 66, "633 nm": 61, "650 nm": 62}, "permittivity_at_633_nm": {"ε1": -6.3, "ε2": 20}, "dip_in_reflectance": {"wavelength_nm": 630, "reflectance_percent": 61}, "interband_ε2": {"0.5 eV": 70, "0.75 eV": 39, "1 eV": 39, "1.25 eV": 27, "1.5 eV": 18, "2 eV": 20, "3 eV": 11, "5 eV": 4.2}, "plasmonic_quality_−ε1/ε2_at_633_nm": 0.32, "colour_CIELAB": {"L*": 85, "a*": -2, "b*": -4, "C*": 5}, "sunlight_absorbed_by_an_opaque_piece_percent": 27, "daylight_through_a_10_nm_film_percent": 18, "width_of_hyperbolic_range_eV": 0.0, "absorption_of_a_small_sphere_in_water_um2_per_um3": {"400 to 700 nm": 12, "700 to 1350 nm": 3.8}, "mean_interband_ε2_from_800_to_2500_nm": 36}, "structure": {"origin_choice": 2, "cell": {"a": 4.376, "b": 5.677, "c": 6.485}, "sites": [["Au", "4e", 0.25, 0.5054, 0.2217], ["Zn", "2a", 0.25, 0.25, 0.8772], ["Sn", "2b", 0.25, 0.75, 0.6177]], "relaxed_in": "r²SCAN", "starting_structure": "a calculated one from the Alexandria database"}, "ground_state": {"method": "r²SCAN", "program": "dft", "energy_above_hull_meV_per_atom": 43, "magnetic_order": "none"}, "notes_on_the_results": {"notes": ["The free electrons' plasma energy is 6.90 eV (7.6 along a, 6.2 along b and 6.8 along c). The plasmon is given for light polarised along a, where the crystal conducts best. With the transitions between bands, the lowest plasmon lies at 11.71 eV, where that polarisation's ε₁ rises through zero and ε₂, with the free electrons' part, is 1.4.", "Up to 8 eV, the mean ε₂ of the transitions between bands has a local peak of 24 at 2.2 eV. For light polarised along a, the ε₂ of the transitions between bands is already over 1 at 0.3 eV, the lowest energy that is looked at, so no onset is given. A clear window, in which it stays under 1 just above the plasmon, is looked for only where the plasmon lies under 5 eV.", "At 633 nm, by axis, ε is −12 + 18i along a, 2.7 + 20i along b and −9.1 + 20i along c. Depending on the polarisation, it reflects 68% along a, 52% along b and 64% along c, a contrast of 16 points.", "The absorption of a small sphere of it in water has no strong, clear peak between 0.5 and 5 eV, but rises to 126 μm² per μm³ by 5 eV. The sphere's plasmon needs ε₁ near −3.5 and a small ε₂.", "From 1.89 eV to 2.17 eV, ε₁ is negative for one polarisation and positive for another. But to count as hyperbolic it has to be larger in size than ε₂ in both, and no such range is 0.05 eV wide. Within that stretch it comes nearest at 2.00 eV, where ε is −12 + 19i along a, 3.5 + 22i along b and −9.0 + 21i along c."]}, "run_times": {"this_property": ["r²SCAN single point with independent-particle optics (8 atoms, 400 k-points, 200-point k-mesh for the optics, 113 bands, k·p interpolation between the k-points): 89 s on 4 vCPUs (AMD EPYC)."]}}